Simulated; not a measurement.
{"material": "amorphous SiO₂/largely crystalline HfO₂ with an oxide layer of 75% Dy and 25% Rb", "family": "dipole layers between amorphous silica and largely crystalline hafnia", "design": {"dopant": "Rb", "codopant": "Dy", "share": 75}, "added_cations_1e14_per_cm2": {"Dy": 5.44, "Rb": 1.81}, "method": "Learned potentials made this structure. NEP89 quenched the two films, and PET-MAD relaxed them, and then, with every mass set to 25 u, melted the middle of the stack at 5000 K, held it at 3200 K for 4.5 ps, cooled it to 1400 K in 9 ps and then to 100 K, and relaxed it. r²SCAN in our DFT code at 500 eV (PAW, Γ point, dipole correction) then relaxed it for up to 12 steps, towards 0.12 eV/Å. Atoms tagged 0 stayed where the potentials put them, and those tagged 2 moved as one body. The undoped stacks' and crystalline oxides' values were calculated beforehand in our DFT code, with the same PAW files. A threshold shift is the vacuum step of a blank, which is the same stack with a layer of HfO₂, less this stack's. The learned potential is poor for open 4f shells, so it melted Y in place of Dy, and only the DFT relaxation tells the two apart. There Dy is trivalent, with its 4f electrons held in the core, so their levels are left out of the gap.", "check_against_measurements": "This method missed its check: for six elements, differences between mean shifts were 0.32 V off, where 0.25 was allowed and predicting no change gives 0.44. That supports a large change's direction, and not its size. The other quantities are unchecked. Measured with Dy alone, in other stacks: about −0.25 V from a 1 nm cap, of which an unknown share reached the interface (Van Elshocht et al., Journal of Vacuum Science and Technology B 27, 209, 2009). No measured shift was compared for Rb.", "limits": "There is no silicon channel, gate metal or fixed charge, and the layer was put at the interface by hand. The potentials have no explicit long-range electrostatics. PET-MAD's energies favour large dipoles more than r²SCAN's do, so it probably exaggerates differences between layers. The slab's free faces can set its gap. The melt's height is fixed by an assumed volume for each oxide, which the added thickness mostly repeats.", "note": "This is one small glass. Its step scatters from glass to glass by 0.6 to 1.2 V, depending on the layer, so only the mean of many is a prediction. A state's shares are as our DFT code divides it among the atoms, and another division would give other shares.", "caution": "Some of these results are doubtful; see the notes after them.", "zero_of_the_shifts": "The blank only adds HfO₂ to HfO₂, which should shift nothing, yet its vacuum step lies 0.26 ± 0.05 V from that of the stack with no layer, for an unknown cause. So the zero of these shifts is unsure by about that much, and those from the blank were mostly more negative than the measured ones.", "threshold_shift_of_all_cells_V": {"mean": -0.789, "standard_error": 0.092, "cells": 127, "mean_from_the_stack_with_no_layer": -0.521}, "r2SCAN": {"vacuum_step_hafnia_less_silica_eV": -1.425, "slab_gap_eV": 4.234, "highest_filled_state_shares": {"O": 0.95, "Si": 0.03, "Hf": 0.0, "Dy": 0.01, "Rb": 0.0}, "lowest_empty_state_shares": {"O": 0.39, "Si": 0.0, "Hf": 0.61, "Dy": 0.0, "Rb": 0.0}, "threshold_shift_V": 0.322, "largest_force_left_eV_per_angstrom": 0.051, "dopants": {"Dy": {"effective_coordination_number": 5.55, "oxygen_bond_angstrom": 2.274, "share_of_its_oxygens_on_Si": 0.29, "share_of_its_oxygens_on_Hf": 0.79}, "Rb": {"effective_coordination_number": 6.09, "oxygen_bond_angstrom": 3.155, "share_of_its_oxygens_on_Si": 0.79, "share_of_its_oxygens_on_Hf": 0.21}}, "Si_O_Si_bridges": 44, "oxygens_on_one_Si": 8, "O_O_bonds": 0}, "structure_from_the_learned_potentials": {"cell_angstrom": [10.5, 10.5, 29.0], "elements": "O Si O Si O O Si Si O Si O Si O O O O Si O O O O Si Si O O O Si O O O O O Si O O O O Si O O O O Si O O Si Si Si O O O Si O O Si O O O O O O Si Si O O O O O Si Si Si Si O O O O O Hf O Hf O Hf O O O O Hf O O O Hf O O O Hf Hf O O O O O Hf O O O Hf O O O O O Hf Hf Hf Hf Hf Hf O O Hf O O O O Hf Hf O Hf O O Hf O Hf O O O O Hf Hf Hf O O O O O Dy O Dy Dy Dy O O Rb O O O O O Rb Dy Dy O", "tags": "110001111000001110101000011001101010100010010100000011001001111111111100121211121111221212211211111221221222122112122122212212122222111122121211111111111111111111", "positions_angstrom": [[2.39, 0.291, 13.219], [6.209, 2.167, 10.965], [5.775, 4.204, 5.422], [0.482, 7.724, 6.066], [7.397, 4.171, 7.432], [2.961, 3.317, 9.628], [5.346, 10.088, 10.203], [2.255, 9.287, 12.545], [7.358, 2.343, 12.089], [7.151, 4.893, 5.986], [1.87, 5.605, 8.301], [2.647, 4.184, 8.312], [4.549, 8.046, 6.324], [10.038, 4.964, 7.297], [6.828, 2.47, 9.503], [5.078, 3.272, 11.225], [5.954, 7.102, 9.846], [0.224, 9.252, 5.521], [7.513, 7.707, 9.681], [6.677, 8.81, 7.436], [5.563, 0.695, 11.386], [1.114, 0.074, 5.974], [10.056, 5.0, 5.666], [2.691, 8.866, 8.227], [0.391, 0.531, 7.342], [0.472, 5.098, 12.364], [3.522, 3.683, 11.085], [0.072, 7.45, 7.641], [1.223, 1.496, 5.193], [10.305, 5.908, 9.859], [1.203, 2.494, 14.216], [8.544, 4.627, 5.162], [2.575, 10.014, 9.463], [0.797, 4.043, 5.186], [2.818, 2.715, 12.201], [3.434, 2.932, 5.477], [6.837, 10.263, 9.575], [5.918, 7.465, 6.955], [4.088, 4.281, 7.576], [10.306, 6.548, 5.184], [3.506, 8.357, 12.804], [8.363, 1.619, 7.527], [0.286, 5.98, 8.322], [0.39, 3.373, 10.223], [2.669, 10.062, 6.027], [7.95, 3.803, 12.529], [9.507, 0.617, 8.15], [7.537, 9.067, 8.782], [5.611, 6.534, 8.247], [2.092, 7.518, 6.014], [8.942, 9.605, 8.254], [4.738, 3.371, 6.38], [0.524, 1.388, 11.862], [9.677, 1.134, 9.666], [7.131, 2.637, 7.917], [1.788, 3.089, 7.439], [8.656, 4.485, 11.235], [5.706, 2.26, 7.15], [6.842, 6.506, 6.018], [6.675, 4.627, 13.076], [4.073, 0.144, 9.415], [0.533, 1.744, 10.282], [5.896, 6.067, 12.896], [5.875, 6.236, 11.2], [3.26, 5.224, 11.226], [2.094, 9.327, 10.868], [5.116, 8.474, 10.238], [1.696, 0.901, 9.504], [1.726, 1.749, 12.898], [10.249, 4.698, 10.974], [1.808, 2.898, 5.802], [3.081, 8.616, 6.662], [7.307, 0.262, 17.864], [2.136, 9.072, 23.834], [9.193, 5.923, 20.059], [5.636, 9.07, 23.83], [5.518, 7.905, 19.636], [0.565, 6.927, 19.686], [0.638, 5.742, 18.118], [3.887, 2.673, 23.396], [0.178, 3.292, 19.042], [3.746, 1.154, 19.529], [7.92, 8.45, 18.797], [3.861, 5.362, 18.272], [3.889, 4.142, 22.006], [7.388, 4.141, 22.015], [5.78, 4.257, 18.207], [2.145, 6.629, 23.779], [2.437, 7.922, 19.412], [0.386, 4.145, 22.018], [7.386, 2.668, 23.401], [5.837, 8.067, 16.689], [2.078, 1.006, 18.037], [9.136, 6.628, 23.786], [3.932, 6.691, 19.779], [0.556, 1.398, 19.602], [5.493, 4.583, 16.307], [8.896, 8.613, 16.004], [2.123, 5.543, 20.246], [2.14, 3.821, 23.826], [7.39, 1.416, 21.815], [5.922, 9.264, 18.175], [3.895, 6.67, 21.82], [0.379, 1.419, 21.82], [2.406, 3.712, 16.741], [5.639, 5.26, 22.303], [0.384, 9.391, 22.021], [7.389, 6.669, 21.824], [9.517, 5.99, 15.414], [3.885, 9.39, 22.014], [9.134, 3.82, 23.834], [0.036, 4.462, 14.556], [2.009, 4.151, 18.616], [3.888, 7.922, 23.407], [2.123, 9.286, 17.844], [0.386, 7.924, 23.414], [9.136, 5.26, 22.31], [2.053, 0.046, 20.246], [5.638, 1.376, 23.766], [7.387, 7.921, 23.41], [3.885, 1.416, 21.815], [9.124, 0.513, 20.16], [7.389, 9.388, 22.016], [5.638, 6.626, 23.78], [9.219, 9.679, 17.648], [0.385, 2.672, 23.404], [2.444, 2.678, 19.9], [5.637, 0.004, 22.297], [0.388, 6.671, 21.829], [9.134, 9.072, 23.838], [2.135, 0.008, 22.303], [5.634, 3.818, 23.827], [7.356, 6.773, 19.678], [9.96, 1.04, 17.851], [5.696, 0.29, 20.128], [0.17, 8.66, 18.67], [2.135, 1.38, 23.771], [9.135, 0.008, 22.304], [7.368, 1.39, 19.557], [2.14, 5.261, 22.304], [5.024, 2.474, 18.682], [9.133, 1.378, 23.777], [0.769, 9.833, 16.354], [5.73, 5.38, 20.118], [6.845, 7.158, 13.609], [0.968, 1.721, 16.314], [10.107, 3.418, 16.198], [9.266, 4.476, 17.865], [3.545, 5.701, 15.985], [2.492, 6.423, 12.733], [0.98, 8.449, 13.201], [1.69, 5.791, 14.704], [8.814, 8.848, 12.121], [7.373, 5.766, 17.919], [2.464, 7.752, 16.586], [4.05, 10.0, 18.159], [7.575, 3.215, 18.782], [8.986, 3.575, 13.697], [5.255, 2.517, 14.422], [0.546, 7.792, 15.363], [7.426, 6.964, 15.718], [4.481, 5.865, 13.716]]}, "structure_after_r2SCAN": {"cell_angstrom": [10.5, 10.5, 29.0], "elements": "O Si O Si O O Si Si O Si O Si O O O O Si O O O O Si Si O O O Si O O O O O Si O O O O Si O O O O Si O O Si Si Si O O O Si O O Si O O O O O O Si Si O O O O O Si Si Si Si O O O O O Hf O Hf O Hf O O O O Hf O O O Hf O O O Hf Hf O O O O O Hf O O O Hf O O O O O Hf Hf Hf Hf Hf Hf O O Hf O O O O Hf Hf O Hf O O Hf O Hf O O O O Hf Hf Hf O O O O O Dy O Dy Dy Dy O O Rb O O O O O Rb Dy Dy O", "tags": "110001111000001110101000011001101010100010010100000011001001111111111100121211121111221212211211111221221222122112122122212212122222111122121211111111111111111111", "positions_angstrom": [[2.551, 0.348, 13.144], [6.314, 2.165, 10.98], [5.775, 4.204, 5.422], [0.482, 7.724, 6.066], [7.397, 4.171, 7.432], [3.036, 3.296, 9.598], [5.39, 10.081, 10.236], [2.436, 9.334, 12.505], [7.479, 2.304, 12.102], [7.151, 4.893, 5.986], [1.87, 5.605, 8.301], [2.647, 4.184, 8.312], [4.549, 8.046, 6.324], [10.038, 4.964, 7.297], [6.907, 2.443, 9.504], [5.239, 3.335, 11.18], [6.013, 7.091, 9.827], [0.224, 9.252, 5.521], [7.561, 7.693, 9.642], [6.677, 8.81, 7.436], [5.596, 0.723, 11.391], [1.114, 0.074, 5.974], [10.056, 5.0, 5.666], [2.691, 8.866, 8.227], [0.391, 0.531, 7.342], [0.665, 5.107, 12.271], [3.686, 3.726, 10.997], [0.072, 7.45, 7.641], [1.223, 1.496, 5.193], [10.317, 5.93, 9.855], [1.443, 2.584, 14.085], [8.544, 4.627, 5.162], [2.638, 10.024, 9.434], [0.797, 4.043, 5.186], [3.016, 2.758, 12.12], [3.434, 2.932, 5.477], [6.875, 10.258, 9.604], [5.918, 7.465, 6.955], [4.088, 4.281, 7.576], [10.306, 6.548, 5.184], [3.725, 8.45, 12.736], [8.363, 1.619, 7.527], [0.286, 5.98, 8.322], [0.487, 3.402, 10.112], [2.669, 10.062, 6.027], [8.123, 3.746, 12.549], [9.507, 0.617, 8.15], [7.537, 9.067, 8.782], [5.611, 6.534, 8.247], [2.092, 7.518, 6.014], [8.942, 9.605, 8.254], [4.738, 3.371, 6.38], [0.674, 1.463, 11.792], [9.745, 1.139, 9.658], [7.131, 2.637, 7.917], [1.788, 3.089, 7.439], [8.799, 4.414, 11.237], [5.706, 2.26, 7.15], [6.842, 6.506, 6.018], [6.852, 4.598, 13.055], [4.148, 0.121, 9.39], [0.622, 1.773, 10.202], [6.149, 6.061, 12.828], [6.03, 6.201, 11.161], [3.432, 5.276, 11.078], [2.182, 9.352, 10.849], [5.18, 8.459, 10.252], [1.771, 0.91, 9.436], [1.914, 1.8, 12.78], [10.363, 4.693, 10.928], [1.808, 2.898, 5.802], [3.081, 8.616, 6.662], [7.981, 0.401, 17.655], [2.86, 9.252, 23.63], [9.889, 6.082, 19.849], [6.36, 9.25, 23.626], [6.193, 8.085, 19.489], [1.262, 7.06, 19.484], [1.338, 5.894, 17.897], [4.611, 2.853, 23.192], [0.852, 3.439, 18.829], [4.434, 1.334, 19.286], [8.575, 8.631, 18.668], [4.493, 5.547, 18.055], [4.613, 4.322, 21.802], [8.113, 4.321, 21.81], [6.394, 4.465, 17.971], [2.869, 6.81, 23.575], [3.117, 8.075, 19.181], [1.11, 4.325, 21.814], [8.11, 2.848, 23.197], [6.391, 8.241, 16.56], [2.705, 1.132, 17.812], [9.86, 6.808, 23.582], [4.614, 6.859, 19.576], [1.249, 1.557, 19.427], [6.166, 5.011, 16.09], [9.39, 8.634, 15.897], [2.827, 5.691, 20.04], [2.864, 4.001, 23.622], [8.114, 1.596, 21.611], [6.572, 9.439, 18.018], [4.619, 6.851, 21.616], [1.103, 1.599, 21.616], [3.023, 3.848, 16.519], [6.363, 5.44, 22.098], [1.108, 9.571, 21.817], [8.113, 6.849, 21.62], [9.906, 6.006, 15.407], [4.609, 9.571, 21.81], [9.858, 4.0, 23.63], [0.339, 4.514, 14.412], [2.69, 4.284, 18.414], [4.612, 8.102, 23.203], [2.74, 9.43, 17.64], [1.11, 8.104, 23.21], [9.86, 5.441, 22.106], [2.765, 0.209, 20.038], [6.362, 1.557, 23.562], [8.111, 8.101, 23.206], [4.609, 1.596, 21.611], [9.848, 0.627, 20.004], [8.113, 9.568, 21.812], [6.362, 6.807, 23.576], [9.853, 9.787, 17.451], [1.109, 2.853, 23.2], [3.089, 2.81, 19.706], [6.361, 0.184, 22.093], [1.112, 6.852, 21.625], [9.858, 9.252, 23.634], [2.859, 0.188, 22.099], [6.358, 3.999, 23.623], [8.027, 6.952, 19.508], [10.54, 1.191, 17.738], [6.414, 0.55, 19.882], [0.818, 8.777, 18.494], [2.859, 1.561, 23.567], [9.859, 0.188, 22.1], [8.154, 1.528, 19.332], [2.864, 5.441, 22.1], [5.482, 2.724, 18.275], [9.857, 1.558, 23.573], [1.245, 9.95, 16.223], [6.39, 5.541, 19.903], [7.136, 7.136, 13.502], [1.466, 1.835, 16.178], [10.611, 3.507, 16.096], [9.902, 4.678, 17.711], [3.981, 5.873, 15.796], [2.738, 6.491, 12.615], [1.204, 8.463, 13.174], [2.012, 5.848, 14.582], [9.004, 8.904, 12.122], [8.008, 5.942, 17.775], [3.006, 7.897, 16.366], [4.691, 10.153, 17.976], [8.167, 3.359, 18.565], [9.192, 3.596, 13.703], [5.306, 2.657, 14.486], [0.955, 7.815, 15.321], [7.808, 6.926, 15.611], [4.706, 5.924, 13.6]]}, "notes_on_the_results": {"known_limit": "Where our DFT code holds a lanthanide's 4f shell in the core, it uses pslibrary's PAW files with an added f projector. That projector was set by agreement with VASP, so a repeat in VASP isn't wholly independent. "}, "run_times": ["melt and quench of 2 cells with the learned potential PET-MAD, 64 runs (162 atoms): 2,013 to 7,165 s each on 4 vCPUs (AMD EPYC, Intel Xeon).", "r²SCAN relaxation in our DFT code, 127 runs (162 atoms): 134 to 1,082 s each on 16 vCPUs (AMD EPYC, Intel Xeon).", "HSE06 single point in our DFT code, 4 runs (162 atoms): 441 to 840 s each on 16 vCPUs (AMD EPYC, Intel Xeon)."]}